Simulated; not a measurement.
{"formula": "PbIn2Br6", "space_group": "R3", "property": "electric field gradients and quadrupole couplings", "method": {"name": "r²SCAN+rVV10", "program": "dft", "known_error": "In our tests on 74 crystals, 83 quadrupole couplings of various elements lay typically 10% from the measured ones, and within 25% four times in five, though small ones can be far off."}, "notes": ["The gradients are for atoms at rest. Vzz is the tensor's principal value of largest size. A coupling is the size of eQVzz/h, for the isotope's tabulated quadrupole moment Q (Stone, IAEA, INDC(NDS)-0833, 2021). A site's number counts its element's sites in the structure's order.", "Spin–orbit coupling is left out, which can move the gradients at and beside Pb and In. In our tests it moved some heavy elements' by next to nothing, and Bi's in Bi₂Se₃ by over half.", "We haven't compared a gradient at Pb with measurement, so the known error doesn't cover it.", "The remaining notes are on the crystal's structure and ground state.", "Without spin–orbit coupling, the gap in r²SCAN+rVV10 of a halide of Tl or Pb is typically about 10% too narrow."], "values": {"sites": {"Pb": {"Vzz_1e21_V_per_m2": -4.3, "asymmetry": 0.0}, "In1": {"Vzz_1e21_V_per_m2": 0.25, "asymmetry": 0.0, "isotope": "115In", "quadrupole_coupling_size_MHz": 4.62, "highest_NQR_line_MHz": 0.77}, "In2": {"Vzz_1e21_V_per_m2": 1.8, "asymmetry": 0.0, "isotope": "115In", "quadrupole_coupling_size_MHz": 33.6, "highest_NQR_line_MHz": 5.6}, "Br1": {"Vzz_1e21_V_per_m2": 21.0, "asymmetry": 0.52, "Vzz_axis": "towards a neighbouring In", "isotope": "79Br", "quadrupole_coupling_size_MHz": 157, "highest_NQR_line_MHz": 82.0}, "Br2": {"Vzz_1e21_V_per_m2": -16.7, "asymmetry": 0.46, "Vzz_axis": "at right angles to c", "isotope": "79Br", "quadrupole_coupling_size_MHz": 125, "highest_NQR_line_MHz": 64.6}}}, "structure": {"cell": {"a": 7.402, "c": 18.314}, "sites": [["Pb", "3a", 0, 0, 0], ["In", "3a", 0, 0, 0.2066], ["In", "3a", 0, 0, 0.4799], ["Br", "9b", 0.0016, 0.5893, 0.9517], ["Br", "9b", 0.1057, 0.3431, 0.7809]], "relaxed_in": "r²SCAN+rVV10", "starting_structure": "a calculated one from the Alexandria database"}, "ground_state": {"method": "r²SCAN+rVV10", "program": "dft", "energy_above_hull_meV_per_atom": 30, "magnetic_order": "none"}, "notes_on_the_results": {"notes": ["By Löwdin's projections, Br1's p orbital along the axis of Vzz holds 1.65 electrons, and the two across it 1.85 each on average; Br2's p orbital along the axis of Vzz holds 1.87 electrons, and the two across it 1.73 each on average. These counts move charge from anions to cations, so they compare only between sites with like neighbours, and to about 0.03 electron. In our tests such counts followed large changes of a gradient, but not always those of about 10%."]}, "run_times": {"this_property": ["r²SCAN+rVV10 single point with electric field gradients (9 atoms, 5×5×5 k-mesh): 30 s on 4 vCPUs (Intel Xeon).", "r²SCAN+rVV10 single point (9 atoms, 5×5×5 k-mesh): 37 s on 4 vCPUs (Intel Xeon).", "Together these used 4.5 vCPU-minutes."]}}